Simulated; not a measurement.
{"formula": "Mg2Rh5BeB2", "space_group": "P4/mbm", "property": "Bader charges", "method": {"name": "r²SCAN, with Bader's analysis of the density", "program": "our DFT code", "known_error": "In our tests on over 100 crystals, our DFT code's and VASP's mean charges of an element differed by 0.01 e in the median, and by about 0.3 e at most, in perchlorates, where our DFT code's match a calculation with all the electrons."}, "notes": ["Sites are numbered by element in the order of the structure's list, and are given only where an element's atoms differ by 0.05 e or more.", "A Bader charge is not an oxidation state: in a salt it's usually smaller, and in an alloy it also counts how the atoms share the space.", "Our own script averages the atoms' charges, and gives any maximum of the density on a bond between two like atoms of a non-metal or metalloid to those atoms.", "Electrons between the atoms, as in an electride, count as an atom's unless the density has a maximum there."], "values": {"mean_charges_e": {"Mg": 1.63, "Rh": -0.92, "Be": 1.41, "B": -0.03}, "charges_of_unlike_sites_e": {"Rh1": -0.72, "Rh2": -0.98}, "mean_basin_volumes_Å3": {"Mg": 5.1, "Rh": 18.5, "Be": 2.9, "B": 7.2}}, "structure": {"cell": {"a": 9.141, "c": 2.867}, "sites": [["Mg", "4g", 0.1752, 0.6752, 0], ["Rh", "2c", 0, 0.5, 0.5], ["Rh", "8j", 0.0702, 0.2073, 0.5], ["Be", "2a", 0, 0, 0], ["B", "4g", 0.37, 0.87, 0]], "relaxed_in": "r²SCAN", "starting_structure": "a calculated one from the Materials Cloud three-dimensional crystals database, as copied in the data set Massive Atomic Diversity"}, "ground_state": {"method": "r²SCAN", "program": "our DFT code", "energy_above_hull_meV_per_atom": 0, "magnetic_order": "none"}, "run_times": {"this_property": ["Our DFT code, r²SCAN single point with Bader charges (20 atoms, 352 k-points): 35 s on 4 vCPUs (AMD EPYC)."]}}